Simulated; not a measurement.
{"formula": "Mg2Si5N8", "space_group": "Cc", "property": "phonon spectrum", "method": {"name": "harmonic phonons by finite displacements in r²SCAN", "program": "The DFT code for the forces and phonopy 4.13 for the interpolation, with our own scripts for the force constants and sums", "known_error": "In our tests of r²SCAN on insulators without moments, the highest optical frequency at Γ, without any longitudinal shift, was typically 1.3% from the measured one (91 crystals) and the entropy at 298 K 1.2% (62), with nine in ten within about 6 and 4%, but one soft polar mode was 30% too low."}, "notes": ["The force constants are from frozen waves at 6 distinct wavevectors, on a superlattice that is at least 10 Å across.", "The LO–TO splitting is from Born charges and ε∞ found by perturbation theory with r²SCAN.", "The optical frequencies at Γ are without the shift of the longitudinal modes.", "The sums over the modes are given whether or not the crystal survives to each temperature, and leave out anharmonicity and thermal expansion.", "An instability between the calculated wavevectors could be missed, as could a weak one to a uniform strain.", "The Debye temperature is that of a Debye spectrum with the same mean frequency, and can lie far from the usual one, which rests on the sound waves.", "The dispersion's lines are in the reciprocal axes of the conventional cell, and run from Γ up to the wave that doubles the primitive cell. A point with * is interpolated, which is least sure for the lowest branches, and can make a real mode imaginary. At ζ = 0 the longitudinal modes have their shift for that direction.", "Wavevectors q are in the reciprocal axes of the conventional cell.", "The remaining notes are on the crystal's structure and ground state.", "The gap in r²SCAN is typically 20 to 30% too narrow, by our tests."], "values": {"has_imaginary_modes": false, "highest_frequency_cm-1": 1124, "optical_frequencies_at_gamma_cm-1": [86, 136, 156, 164, 173, 177, 205, 208, 220, 221, 238, 245, 260, 273, 283, 292, 298, 301, 314, 320, 324, 339, 344, 354, 366, 368, 383, 389, 398, 412, 417, 419, 432, 435, 441, 457, 458, 469, 471, 474, 489, 498, 499, 519, 536, 543, 557, 563, 585, 596, 621, 644, 672, 688, 693, 699, 722, 733, 735, 753, 759, 772, 810, 819, 838, 855, 863, 865, 882, 886, 898, 902, 912, 920, 933, 936, 962, 965, 973, 975, 1000, 1010, 1036, 1046, 1058, 1071, 1073], "highest_longitudinal_frequency_at_gamma_cm-1": 1124, "frequencies_at_zone_boundary_cm-1": {"q = (1, 0, 0)": [79, 114, 126, 135, 140, 165, 178, 181, 189, 197, 210, 221, 227, 234, 239, 263, 265, 277, 279, 283, 289, 307, 307, 321, 327, 344, 347, 355, 368, 390, 390, 393, 401, 410, 424, 433, 435, 438, 451, 464, 469, 473, 480, 491, 503, 519, 522, 523, 531, 567, 575, 600, 609, 620, 646, 669, 676, 702, 722, 725, 735, 737, 747, 759, 768, 812, 820, 838, 857, 871, 880, 884, 889, 891, 912, 914, 920, 939, 950, 961, 964, 973, 992, 1016, 1041, 1046, 1050, 1067, 1079, 1117], "q = (0, 0, 1/2)": [88, 88, 110, 110, 145, 145, 167, 167, 179, 179, 212, 212, 231, 231, 257, 257, 276, 276, 284, 284, 306, 306, 332, 332, 343, 343, 362, 362, 376, 376, 381, 381, 407, 407, 425, 425, 444, 444, 457, 457, 477, 477, 488, 488, 495, 495, 522, 522, 550, 550, 590, 590, 638, 638, 659, 659, 671, 671, 707, 707, 731, 731, 760, 760, 795, 795, 832, 832, 865, 865, 878, 878, 895, 895, 907, 907, 942, 942, 961, 961, 969, 969, 1004, 1004, 1032, 1032, 1065, 1065, 1084, 1084], "q = (1/2, 1/2, 0)": [112, 119, 137, 151, 164, 186, 188, 208, 209, 227, 233, 240, 250, 256, 262, 276, 279, 289, 294, 296, 307, 316, 321, 330, 332, 341, 353, 356, 360, 371, 374, 377, 391, 408, 417, 421, 430, 436, 441, 460, 461, 466, 485, 495, 498, 514, 521, 533, 538, 548, 559, 578, 620, 621, 630, 640, 654, 692, 716, 724, 739, 743, 768, 777, 785, 792, 835, 849, 857, 868, 874, 891, 894, 899, 914, 916, 920, 939, 955, 965, 970, 981, 995, 1003, 1025, 1035, 1054, 1062, 1087, 1093], "q = (1/2, 1/2, 1/2)": [114, 118, 142, 147, 169, 183, 188, 201, 213, 219, 234, 238, 248, 252, 253, 264, 275, 282, 292, 295, 300, 305, 321, 330, 334, 347, 353, 366, 368, 377, 383, 398, 406, 410, 414, 426, 429, 438, 445, 458, 462, 476, 479, 482, 493, 502, 512, 524, 542, 543, 578, 596, 599, 607, 640, 645, 660, 681, 715, 727, 744, 752, 757, 760, 793, 800, 841, 847, 859, 864, 872, 880, 893, 899, 911, 921, 938, 945, 955, 961, 968, 975, 993, 998, 1021, 1031, 1064, 1068, 1088, 1088], "q = (1, 0, 1/2)": [120, 120, 141, 141, 148, 148, 171, 171, 196, 196, 211, 211, 245, 245, 249, 249, 267, 267, 276, 276, 298, 298, 324, 324, 331, 331, 359, 359, 374, 374, 382, 382, 406, 406, 417, 417, 440, 440, 448, 448, 464, 464, 492, 492, 510, 510, 520, 520, 559, 559, 597, 597, 624, 624, 658, 658, 682, 682, 725, 725, 728, 728, 755, 755, 789, 789, 830, 830, 868, 868, 879, 879, 891, 891, 907, 907, 934, 934, 961, 961, 973, 973, 1005, 1005, 1029, 1029, 1076, 1076, 1088, 1088]}, "dispersion_cm-1": {"(ζ, 0, 0)": {"ζ = 0": [0, 0, 0, 86, 151, 156, 164, 173, 183, 205, 210, 221, 223, 238, 253, 261, 273, 283, 296, 298, 301, 315, 320, 324, 339, 344, 354, 366, 369, 383, 391, 398, 412, 418, 419, 432, 435, 444, 458, 458, 471, 474, 480, 491, 498, 502, 519, 536, 547, 557, 563, 585, 596, 628, 644, 675, 688, 693, 699, 725, 733, 736, 754, 759, 772, 810, 820, 838, 856, 863, 880, 886, 898, 901, 912, 916, 920, 933, 950, 962, 970, 975, 999, 1010, 1036, 1039, 1058, 1062, 1071, 1124], "ζ = 1/2*": [63, 72, 102, 122, 147, 156, 170, 175, 180, 191, 208, 220, 224, 234, 249, 259, 263, 270, 283, 292, 299, 312, 320, 332, 345, 347, 357, 364, 375, 381, 383, 398, 404, 410, 425, 426, 435, 440, 448, 458, 463, 470, 486, 488, 506, 516, 522, 526, 542, 566, 571, 594, 595, 626, 644, 672, 683, 697, 710, 725, 734, 737, 754, 756, 770, 810, 820, 838, 857, 867, 880, 884, 892, 896, 913, 917, 919, 937, 950, 959, 967, 975, 995, 1014, 1041, 1041, 1055, 1068, 1070, 1121], "ζ = 1": [79, 114, 126, 135, 140, 165, 178, 181, 189, 197, 210, 221, 227, 234, 239, 263, 265, 277, 279, 283, 289, 307, 307, 321, 327, 344, 347, 355, 368, 390, 390, 393, 401, 410, 424, 433, 435, 438, 451, 464, 469, 473, 480, 491, 503, 519, 522, 523, 531, 567, 575, 600, 609, 620, 646, 669, 676, 702, 722, 725, 735, 737, 747, 759, 768, 812, 820, 838, 857, 871, 880, 884, 889, 891, 912, 914, 920, 939, 950, 961, 964, 973, 992, 1016, 1041, 1046, 1050, 1067, 1079, 1117]}, "(0, ζ, 0)": {"ζ = 0": [0, 0, 0, 91, 136, 157, 164, 175, 177, 205, 208, 220, 223, 239, 245, 260, 275, 284, 292, 298, 302, 314, 320, 325, 340, 344, 354, 368, 369, 383, 389, 398, 412, 417, 425, 432, 435, 441, 457, 459, 469, 471, 475, 489, 499, 508, 519, 539, 543, 562, 563, 590, 596, 621, 644, 672, 688, 693, 699, 722, 735, 753, 753, 770, 772, 816, 819, 855, 859, 865, 877, 882, 892, 900, 902, 912, 920, 936, 936, 965, 970, 973, 1000, 1001, 1034, 1046, 1056, 1070, 1073, 1097], "ζ = 1/2*": [115, 121, 139, 165, 173, 182, 191, 198, 204, 221, 228, 244, 251, 256, 261, 269, 273, 281, 288, 304, 307, 315, 321, 332, 338, 347, 352, 358, 361, 374, 376, 381, 394, 401, 412, 428, 432, 438, 443, 450, 465, 467, 484, 486, 498, 514, 517, 534, 538, 548, 560, 579, 620, 625, 636, 638, 654, 690, 717, 723, 735, 744, 770, 777, 785, 794, 834, 850, 857, 868, 875, 890, 895, 898, 914, 917, 918, 939, 957, 961, 972, 982, 996, 1004, 1020, 1039, 1054, 1062, 1087, 1093], "ζ = 1": [79, 114, 126, 135, 140, 165, 178, 181, 189, 197, 210, 221, 227, 234, 239, 263, 265, 277, 279, 283, 289, 307, 307, 321, 327, 344, 347, 355, 368, 390, 390, 393, 401, 410, 424, 433, 435, 438, 451, 464, 469, 473, 480, 491, 503, 519, 522, 523, 531, 567, 575, 600, 609, 620, 646, 669, 676, 702, 722, 725, 735, 737, 747, 759, 768, 812, 820, 838, 857, 871, 880, 884, 889, 891, 912, 914, 920, 939, 950, 961, 964, 973, 992, 1016, 1041, 1046, 1050, 1067, 1079, 1117]}, "(0, 0, ζ)": {"ζ = 0": [0, 0, 0, 86, 152, 156, 165, 173, 180, 205, 209, 221, 225, 238, 245, 264, 273, 283, 295, 299, 301, 315, 320, 324, 339, 350, 354, 366, 369, 383, 393, 398, 412, 419, 420, 432, 435, 444, 458, 467, 471, 474, 476, 489, 498, 499, 523, 536, 550, 557, 563, 585, 596, 621, 644, 672, 688, 693, 699, 727, 733, 739, 756, 759, 776, 810, 825, 838, 863, 864, 875, 886, 891, 898, 904, 920, 933, 933, 958, 962, 966, 975, 999, 1010, 1036, 1045, 1058, 1066, 1071, 1091], "ζ = 1/4*": [55, 58, 87, 94, 143, 157, 160, 173, 180, 192, 197, 216, 239, 245, 246, 265, 270, 278, 289, 296, 302, 316, 316, 332, 336, 352, 356, 362, 370, 374, 388, 400, 409, 416, 423, 427, 437, 442, 457, 463, 472, 479, 482, 486, 495, 499, 522, 532, 548, 554, 579, 595, 598, 635, 650, 667, 681, 685, 699, 721, 732, 735, 758, 759, 782, 806, 827, 836, 864, 865, 876, 883, 892, 899, 905, 913, 938, 938, 958, 962, 967, 974, 999, 1010, 1030, 1040, 1061, 1067, 1076, 1089], "ζ = 1/2": [88, 88, 110, 110, 145, 145, 167, 167, 179, 179, 212, 212, 231, 231, 257, 257, 276, 276, 284, 284, 306, 306, 332, 332, 343, 343, 362, 362, 376, 376, 381, 381, 407, 407, 425, 425, 444, 444, 457, 457, 477, 477, 488, 488, 495, 495, 522, 522, 550, 550, 590, 590, 638, 638, 659, 659, 671, 671, 707, 707, 731, 731, 760, 760, 795, 795, 832, 832, 865, 865, 878, 878, 895, 895, 907, 907, 942, 942, 961, 961, 969, 969, 1004, 1004, 1032, 1032, 1065, 1065, 1084, 1084]}}, "density_of_states": {"bin_width_cm-1": 100, "percent_of_modes": [1, 9, 13, 14, 13, 9, 6, 8, 9, 10, 8, 0]}, "mean_frequency_cm-1": 564, "mean_frequency_by_element_cm-1": {"Mg": 279, "Si": 541, "N": 649}, "debye_temperature_of_the_mean_frequency_K": 1082, "widest_gap_cm-1": 8, "branch_groups": [{"branches": 82, "range_cm-1": [0, 982], "kinetic_energy_percent": {"N": 51, "Si": 35, "Mg": 15}}, {"branches": 8, "range_cm-1": [990, 1124], "kinetic_energy_percent": {"N": 80, "Si": 20}}], "zero_point_energy_meV_per_atom": 104.9, "vibrational_free_energy_meV_per_atom": {"50 K": 105, "100 K": 104, "200 K": 100, "298 K": 92, "600 K": 36, "1000 K": -87}, "vibrational_entropy_J_per_K_mol_atoms": {"50 K": 0.3, "100 K": 1.7, "200 K": 6.2, "298 K": 11.0, "600 K": 23.6, "1000 K": 35.0}, "isochoric_heat_capacity_J_per_K_mol_atoms": {"50 K": 0.8, "100 K": 3.7, "200 K": 9.8, "298 K": 14.4, "600 K": 21.0, "1000 K": 23.3}, "isochoric_specific_heat_at_298_K_J_per_g_K": 0.716, "mean_on_site_force_constant_N_per_m": {"Mg": 137, "Si": 588, "N": 418}, "rms_displacement_along_one_axis_at_298_K_Å": {"Mg": 0.088, "Si": 0.053, "N": 0.067}, "rms_displacement_along_one_axis_at_0_K_Å": {"Mg": 0.056, "Si": 0.039, "N": 0.051}, "rms_displacement_by_axis_at_298_K_Å": {"Mg": {"a": 0.095, "b": 0.074, "c": 0.083}, "Si": {"a": 0.054, "b": 0.054, "c": 0.052}, "N": {"a": 0.068, "b": 0.066, "c": 0.065}}}, "structure": {"cell": {"a": 14.104, "b": 5.356, "c": 9.542, "beta": 110.98}, "sites": [["Mg", "4a", 0, 0.2368, 0], ["Mg", "4a", 0.0514, 0.2595, 0.6291], ["Si", "4a", 0.0288, 0.2249, 0.3183], ["Si", "4a", 0.2192, 0.0047, 0.0171], ["Si", "4a", 0.2253, 0.3119, 0.271], ["Si", "4a", 0.3319, 0.1856, 0.823], ["Si", "4a", 0.3348, 0.4938, 0.5812], ["N", "4a", 0.0937, 0.0455, 0.4749], ["N", "4a", 0.1007, 0.3964, 0.2335], ["N", "4a", 0.2461, 0.0152, 0.3549], ["N", "4a", 0.2585, 0.2783, 0.1142], ["N", "4a", 0.2898, 0.2257, 0.6319], ["N", "4a", 0.3165, 0.4858, 0.891], ["N", "4a", 0.4561, 0.0886, 0.8958], ["N", "4a", 0.4628, 0.4819, 0.6742]], "relaxed_in": "r²SCAN", "starting_structure": "a calculated one from the Open Quantum Materials Database"}, "ground_state": {"method": "r²SCAN", "program": "dft", "energy_above_hull_meV_per_atom": 56, "magnetic_order": "none"}, "notes_on_the_results": {"notes": ["The zone's boundary is listed only where a wave doubles the cell. The softest mode there has 52% of its kinetic energy on N and 42% on Si. N moves furthest."]}, "run_times": {"this_property": ["r²SCAN single point (30 atoms, 48 k-points): 45 s on 4 vCPUs (AMD EPYC).", "r²SCAN single point, 405 runs: from 9 s (30 atoms, 48 k-points) to 40 s (60 atoms, 24 k-points) on 16 vCPUs (AMD EPYC), summing to 2.5 h.", "r²SCAN DFPT permittivity and Born charges with their ground state (30 atoms, 30 k-points, further k-points of its own for the field's response): 28 s on 16 vCPUs (AMD EPYC).", "phonopy, phonon spectrum and thermal properties from given force constants (30 atoms): 56 s on 4 vCPUs (Intel Xeon).", "phonopy, phonon density of states from given force constants (30 atoms): 22 s on 4 vCPUs (Intel Xeon).", "phonopy, phonon dispersion from given force constants (30 atoms): 2 s on 4 vCPUs (Intel Xeon).", "Together these used 41 vCPU-hours."]}}